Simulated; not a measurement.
{"formula": "MnFeTi2O6", "space_group": "P1", "property": "electronic permittivity and Born charges", "method": {"name": "HSE06 perturbation theory, with the ions held, on the structure from r²SCAN+U (U = 1.7 eV on Mn, 2.5 eV on Fe and 1.4 eV on Ti), in its magnetic order", "program": "dft", "known_error": "In our tests of HSE06 on 15 magnetic insulators, beside four in which it gave no value or didn't finish, the electronic permittivity was typically 6% from the measured one, and no crystal's mean error was much over 10%, except in two compounds of Eu, whose values were 20 and 51% too high."}, "notes": ["The indices and the reflectance, at normal incidence, hold well below the gap and above the vibrations, and the polarisability is by Clausius and Mossotti's relation. A single permittivity is a mean over directions, and the single index and the reflectance follow from the mean electronic permittivity. The principal indices are listed lowest first, and the birefringence is their spread.", "Tensors have x along a and y in the plane of a and b, and a Born tensor is that of the atom at its site's listed position, with a row for each direction of the field. An element's sites are numbered in the structure's order.", "The structure's stability wasn't tested in HSE06.", "The remaining notes are on the crystal's structure and ground state.", "In our tests on oxides, the gap in r²SCAN with a U missed measured ones by 0.5 eV on average, and was about as often too wide as too narrow.", "r²SCAN+U can choose the wrong magnetic order, or give one to a crystal that really has none."], "values": {"electronic_permittivity": 5.14, "refractive_index": 2.27, "principal_refractive_indices": [2.153, 2.311, 2.331], "birefringence": 0.177, "reflectance_below_the_gap": 0.15, "electronic_polarisability_Å3_per_formula_unit": 14.9, "electronic_permittivity_tensor": [[5.43, 0, -0.01], [0, 5.34, 0], [-0.01, 0, 4.64]], "born_charges_e": [{"site": "Mn", "mean": 2.61, "tensor": [[2.51, -0.01, 0], [-0.03, 2.58, 0.02], [0, 0.02, 2.75]]}, {"site": "Fe", "mean": 2.53, "tensor": [[2.65, 0.04, -0.28], [-0.08, 2.16, -0.02], [-0.3, -0.03, 2.76]]}, {"site": "Ti1", "mean": 5.04, "tensor": [[5.77, 0.11, -0.12], [0.03, 5.66, 0.07], [-0.11, -0.03, 3.68]]}, {"site": "Ti2", "mean": 5.11, "tensor": [[5.86, 0.05, -0.05], [0.05, 5.76, -0.09], [-0.02, 0.06, 3.72]]}, {"site": "O1", "mean": -2.59, "tensor": [[-2.12, -0.36, 0.77], [-0.27, -3.44, 0.35], [0.72, 0.25, -2.22]]}, {"site": "O2", "mean": -2.57, "tensor": [[-1.91, -0.31, 0.63], [-0.25, -3.65, 0.4], [0.61, 0.36, -2.15]]}, {"site": "O3", "mean": -2.56, "tensor": [[-2.93, 0.8, 0.16], [0.83, -2.54, -0.78], [0.13, -0.71, -2.21]]}, {"site": "O4", "mean": -2.5, "tensor": [[-3.44, -0.61, -0.61], [-0.58, -1.99, 0.42], [-0.45, 0.39, -2.08]]}, {"site": "O5", "mean": -2.5, "tensor": [[-3.41, -0.6, -0.6], [-0.56, -1.99, 0.35], [-0.59, 0.34, -2.09]]}, {"site": "O6", "mean": -2.56, "tensor": [[-2.97, 0.88, 0.09], [0.85, -2.55, -0.73], [0, -0.67, -2.16]]}]}, "structure": {"cell": {"a": 5.11, "b": 5.113, "c": 5.552, "alpha": 91.16, "beta": 116.32, "gamma": 119.55}, "sites": [["Mn", "1a", 0, 0, 0], ["Fe", "1a", 0.4273, 0.7106, 0.1435], ["Ti", "1a", 0.0097, 0.5025, 0.5165], ["Ti", "1a", 0.4249, 0.2094, 0.6349], ["O", "1a", 0.214, 0.791, 0.3441], ["O", "1a", 0.2372, 0.9198, 0.8095], ["O", "1a", 0.4953, 0.5729, 0.8197], ["O", "1a", 0.5533, 0.4065, 0.3481], ["O", "1a", 0.8862, 0.3108, 0.8079], ["O", "1a", 0.9439, 0.1364, 0.3465]], "relaxed_in": "r²SCAN+U (U = 1.7 eV on Mn, 2.5 eV on Fe and 1.4 eV on Ti)", "starting_structure": "a calculated one from the Materials Project"}, "ground_state": {"method": "r²SCAN+U", "program": "dft", "energy_above_hull_meV_per_atom": 0, "magnetic_order": "antiferromagnetic"}, "run_times": {"this_property": ["HSE06 single point (20 atoms, 24 k-points, spin-polarised): 8.7 min on 16 vCPUs (Intel Xeon).", "HSE06 DFPT permittivity and Born charges with their ground state (20 atoms, 24 k-points, spin-polarised): 66 min on 16 vCPUs (Intel Xeon).", "Together these used 20 vCPU-hours."]}}